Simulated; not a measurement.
{"formula": "GaPSe4", "space_group": "P222", "property": "band gap", "method": {"name": "HSE06, without phonons or spin–orbit coupling, but for the values that name the coupling", "program": "dft", "known_error": "In our tests on 150 semiconductors to which it gave 1 to 4 eV, HSE06 missed the measured gap by 0.3 eV on average, and was up to about 1 eV too narrow in ionic ones."}, "notes": ["Coordinates of k are in the reciprocal axes of the conventional cell."], "values": {"band_gap_eV": 2.52, "gap_type": "indirect", "valence_top_at": "zone-boundary point k = (0, 0.5, 0)", "conduction_bottom_at": "Γ", "least_direct_gap_eV": 2.57, "least_direct_gap_at": "Γ", "band_gap_with_spin_orbit_eV": 2.52}, "structure": {"cell": {"a": 6.074, "b": 6.089, "c": 9.105}, "sites": [["Ga", "1a", 0, 0, 0], ["Ga", "1g", 0, 0.5, 0.5], ["P", "1b", 0.5, 0, 0], ["P", "1d", 0, 0, 0.5], ["Se", "4u", 0.2124, 0.2295, 0.3708], ["Se", "4u", 0.2723, 0.2181, 0.875]], "relaxed_in": "r²SCAN+rVV10", "starting_structure": "a calculated one from the Open Quantum Materials Database"}, "ground_state": {"method": "r²SCAN+rVV10", "program": "dft", "energy_above_hull_meV_per_atom": 45, "band_gap_eV": 1.84, "magnetic_order": "none"}, "notes_on_the_results": {"notes": ["Spin–orbit coupling doesn't change the gap in r²SCAN on this structure, and so is taken not to change HSE06's.", "The remaining notes are on the crystal's structure and ground state.", "The crystal lies 45 meV per atom above another structure of this formula, one built by analogy with a form of GaPS₄, in space group P2_1/c."]}, "run_times": {"this_property": ["HSE06 single point with band energies (12 atoms, 32 k-points, bands at 4 k-points): 31 s on 16 vCPUs (AMD EPYC).", "r²SCAN single point, 2 runs (12 atoms): 13 s (36 k-points) and 24 s (120 k-points) on 4 vCPUs.", "r²SCAN single point with band energies (12 atoms, 36 k-points, bands at 66 k-points): 15 s on 16 vCPUs (AMD EPYC).", "r²SCAN single point with band energies (12 atoms, 36 k-points, bands at 26 k-points): 28 s on 4 vCPUs (AMD EPYC).", "r²SCAN+SOC single point with band energies (12 atoms, 36 k-points, with a search for the band edges over many further k-points): 66 s on 16 vCPUs (AMD EPYC).", "Together these used 34 vCPU-minutes.", "Of these, the runs added for a study of the band edges with spin–orbit coupling (methods run: r²SCAN, r²SCAN+SOC) used 26 vCPU-minutes.", "A calculation may also rest on runs that weren't added for it."]}}